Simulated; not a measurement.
{"series": "Ni(iPr-dad)* → Ni(CH3CH(CH2)NCHCHNCH(CH3)CH3)* + H* (iPr-dad is 1,4-diisopropyl-1,4-diazabutadiene, C8H16N2), on the clean faces of conductors", "what_changes": "the face", "about": "These values are gathered from the members' own records, and the series may have further members that aren't given here. A pair of members is compared in the methods that have both. The methods disagree on it if two put it in opposite orders, each by more than any stated margin, and it's otherwise too close to tell if one is within that margin. Signs are counted likewise. A percentage is null where the mean size is within the margin. Agreement between methods doesn't show that they're right.", "quantities": [{"quantity": "the reaction's energy, in eV", "methods_and_checks": ["Plane-wave PAW DFT. rev-vdW-DF2 made the structures and vibrations, from starts that learned potentials proposed, and r²SCAN+rVV10, optB88-vdW and RPBE are single points on those structures. optB88-vdW is close kin to rev-vdW-DF2, so their agreement shows little, and RPBE has no dispersion, so it binds large fragments too weakly. A star marks what is adsorbed. Each fragment is alone in its cell on a clean face, where a film that grows is crowded and rough. Energies are electronic, with no zero-point energy unless they say so. Against 9 binding energies of H, O and small molecules on Ru, Rh and Ir, derived from measurements, the mean absolute error was 0.33 eV (29% of the mean size) in rev-vdW-DF2, 0.49 (43%) in r²SCAN+rVV10, 0.33 (29%) in optB88-vdW and 0.29 (25%) in RPBE. In rev-vdW-DF2, all of them were too strong. RPBE's error is mostly that of NH₃ and two alkanes, which it binds too weakly or not at all. In rev-vdW-DF2, 7 differences between them of over 0.2 eV (0.61 on average) were 25% off, and 100% had the right sign. So rev-vdW-DF2 missed our pass mark (0.2 eV and 25%, with differences under 50% off and 85% right in sign). Trends between faces are barely tested. No measured case had a halogen, a precursor or a large ligand, or was on Mo or a compound. In all 26 whole reactions that were checked against tabulated enthalpies (of metal halides, carbonyls and RuO₄), all four methods put the way from the gaseous precursor to the film too far uphill, by a mean 1.6 to 1.9 eV a molecule (47% to 57% of the mean size). Their spread doesn't show this error, and how it's shared among the steps is unknown."], "members": [{"member": "NiAl(100)", "rev-vdW-DF2": -0.72, "r²SCAN+rVV10": -0.81, "optB88-vdW": -0.77, "RPBE": -0.48}, {"member": "δ-Ni₂Si(100)", "rev-vdW-DF2": 0.69, "r²SCAN+rVV10": 0.57, "optB88-vdW": 0.79, "RPBE": 0.94}], "agreement": {"margin": 0.05, "all methods but RPBE": {"on_each_member's_sign": {"agree": 2, "disagree": 0}, "on_each_pair's_order": {"agree": 1, "disagree": 0}}, "all methods": {"on_each_member's_sign": {"agree": 2, "disagree": 0}, "on_each_pair's_order": {"agree": 1, "disagree": 0}}, "r²SCAN+rVV10 against rev-vdW-DF2": {"on_each_member's_sign": {"agree": 2, "disagree": 0}, "on_each_pair's_order": {"agree": 1, "disagree": 0}, "mean_difference": -0.105, "mean_absolute_difference_as_percent_of_the_mean_size": 14.9, "mean_absolute_difference_in_changes_between_members_as_percent_of_their_mean_size": 2.1}, "optB88-vdW against rev-vdW-DF2": {"on_each_member's_sign": {"agree": 2, "disagree": 0}, "on_each_pair's_order": {"agree": 1, "disagree": 0}, "mean_difference": 0.025, "mean_absolute_difference_as_percent_of_the_mean_size": 10.6, "mean_absolute_difference_in_changes_between_members_as_percent_of_their_mean_size": 10.6}, "RPBE against rev-vdW-DF2": {"on_each_member's_sign": {"agree": 2, "disagree": 0}, "on_each_pair's_order": {"agree": 1, "disagree": 0}, "mean_difference": 0.245, "mean_absolute_difference_as_percent_of_the_mean_size": 34.8, "mean_absolute_difference_in_changes_between_members_as_percent_of_their_mean_size": 0.7}}}, {"quantity": "the barrier, as the rise from the reactants to the highest of them, the top and the products, in eV", "methods_and_checks": ["Plane-wave PAW DFT. rev-vdW-DF2 made the structures and vibrations, from starts that learned potentials proposed, and r²SCAN+rVV10, optB88-vdW and RPBE are single points on those structures. optB88-vdW is close kin to rev-vdW-DF2, so their agreement shows little, and RPBE has no dispersion, so it binds large fragments too weakly. A star marks what is adsorbed. Each fragment is alone in its cell on a clean face, where a film that grows is crowded and rough. Energies are electronic, with no zero-point energy unless they say so. Against 15 barriers of small molecules on Ru, Rh, Ir and NiAl, derived from measurements (three are those of functionals that match molecular beams, one of them RPBE), the mean absolute error was 0.41 eV (46% of the mean size) in rev-vdW-DF2, 0.50 (55%) in r²SCAN+rVV10, 0.35 (39%) in optB88-vdW and 0.16 (18%) in RPBE. On average rev-vdW-DF2 put the 7 from the gas 0.56 eV (77%) too low, the 5 splittings on the surface 0.29 eV (31%) too low and the 3 recombinations 0.28 eV (22%) too high. In rev-vdW-DF2, 29 differences between them of over 0.2 eV (0.87 on average) were 58% off, and 86% had the right sign. So rev-vdW-DF2 missed our pass mark (0.2 eV and 25%, with differences under 50% off and 85% right in sign). RPBE met it. Trends between faces are barely tested. No measured case had a halogen, a precursor or a large ligand, or was on Mo or a silicide. In all 26 whole reactions that were checked against tabulated enthalpies (of metal halides, carbonyls and RuO₄), all four methods put the way from the gaseous precursor to the film too far uphill, by a mean 1.6 to 1.9 eV a molecule (47% to 57% of the mean size). Their spread doesn't show this error, and how it's shared among the steps is unknown."], "members": [{"member": "NiAl(100)", "rev-vdW-DF2": 1.26, "r²SCAN+rVV10": 1.24, "optB88-vdW": 1.31, "RPBE": 1.37}, {"member": "δ-Ni₂Si(100)", "rev-vdW-DF2": 1.18, "r²SCAN+rVV10": 1.15, "optB88-vdW": 1.23, "RPBE": 1.46}], "agreement": {"margin": 0.05, "all methods but RPBE": {"on_each_member's_sign": {"agree": 2, "disagree": 0}, "on_each_pair's_order": {"agree": 1, "disagree": 0}}, "all methods": {"on_each_member's_sign": {"agree": 2, "disagree": 0}, "on_each_pair's_order": {"agree": 0, "disagree": 1}}, "r²SCAN+rVV10 against rev-vdW-DF2": {"on_each_member's_sign": {"agree": 2, "disagree": 0}, "on_each_pair's_order": {"agree": 1, "disagree": 0}, "mean_difference": -0.025, "mean_absolute_difference_as_percent_of_the_mean_size": 2.0, "mean_absolute_difference_in_changes_between_members_as_percent_of_their_mean_size": 12.5}, "optB88-vdW against rev-vdW-DF2": {"on_each_member's_sign": {"agree": 2, "disagree": 0}, "on_each_pair's_order": {"agree": 1, "disagree": 0}, "mean_difference": 0.05, "mean_absolute_difference_as_percent_of_the_mean_size": 4.1, "mean_absolute_difference_in_changes_between_members_as_percent_of_their_mean_size": 0.0}, "RPBE against rev-vdW-DF2": {"on_each_member's_sign": {"agree": 2, "disagree": 0}, "on_each_pair's_order": {"agree": 0, "disagree": 1}, "mean_difference": 0.195, "mean_absolute_difference_as_percent_of_the_mean_size": 16.0, "mean_absolute_difference_in_changes_between_members_as_percent_of_their_mean_size": 212.5}}}]}